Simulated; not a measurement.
{"formula": "SrCu2Ag", "space_group": "R3m", "property": "orbital make-up of the electronic states", "method": {"name": "r²SCAN, with Löwdin's projections of the states", "program": "our DFT code", "known_error": "In our tests on 61 crystals, our DFT code and VASP agreed within 0.05 eV on a centre and 1 point on a share nine times in ten, but another choice of orbitals often changes a share by 10 to 60% of itself, and typically moves a centre by 0.1 eV, or by 0.3 for an early metal's d and 0.7 for a metal's p."}, "notes": ["Our DFT code projects the states on free atoms' orbitals, made orthogonal by Löwdin's method, and our own script averages over energy, so counts and shares are approximate.", "A shell's centre is the mean energy of the middle 80% of its filled states, over all its element's atoms, and its marks are the means around their 10% and 90% points. Its count includes its share of the bonds, so a formally empty shell has one too.", "Energies are from the Fermi level, and states are counted down to −12 eV. A shell may have gaps between its marks, so its centre is a mean and needn't be a level. Weight in a distant band can pull a mark far out, and the centre too.", "Densities of states are of both spins, and are converged to about 5%, except beside narrow peaks and in dips. Those at the Fermi level are averaged over about 0.1 eV, so beside a steep edge they take in its tail.", "The empty d shell of Sr is projected on for the shares, and not for the counts.", "The d shell of Sr is wide enough to take in part of the neighbours' states, so its weight at the Fermi level can be too high."], "caution": "Some of these results are doubtful; see the notes after them.", "values": {"filled_shells": {"Cu 3d": {"electrons_per_atom": 9.8, "centre_eV": -2.73, "lower_mark_eV": -3.7, "upper_mark_eV": -2.0}, "Ag 4d": {"electrons_per_atom": 9.9, "centre_eV": -5.3, "lower_mark_eV": -5.8, "upper_mark_eV": -3.7}}, "states_at_the_fermi_level_per_eV_per_atom": 0.36, "mean_states_per_eV_per_atom_in_ranges_from_the_fermi_level": {"−1.5 to 0 eV": 0.38, "−0.3 to 0 eV": 0.39, "0 to 0.3 eV": 0.31, "0 to 1.5 eV": 0.49}, "shares_at_the_fermi_level_percent": {"Sr 4d": 34, "Cu 3d": 12, "Ag 4d": 3, "the rest": 51}, "states_at_the_fermi_level_per_eV_per_atom_of_its_element": {"Sr 4d": 0.48, "Cu 3d": 0.086, "Ag 4d": 0.039}}, "structure": {"cell": {"a": 4.315, "c": 16.045}, "sites": [["Sr", "3a", 0, 0, 0], ["Cu", "3a", 0, 0, 0.196], ["Cu", "3a", 0, 0, 0.5172], ["Ag", "3a", 0, 0, 0.8048]], "relaxed_in": "r²SCAN", "starting_structure": "a calculated one from the Alexandria database"}, "ground_state": {"method": "r²SCAN", "program": "our DFT code", "energy_above_hull_meV_per_atom": 92, "magnetic_order": "none"}, "notes_on_the_results": {"notes": ["Within 1.5 eV of the Fermi level the density of states, per eV and atom and averaged over about 0.1 eV, is highest (0.79) at the upper end of that range. Within 1.5 eV of the Fermi level it is lowest (0.31) at +0.15 eV.", "The rest of the states lies in shells that aren't named, such as most elements' outer s, or in no orbital, as between the atoms. At the Fermi level it is so large that the named shells are a poor description. Most metals' empty p shells aren't projected on, so their neighbours' counts and shares take in part of that weight."]}, "run_times": {"this_property": ["Our DFT code, r²SCAN single point with density of states, 2 runs (4 atoms, 10×10×10 k-mesh, 18×18×18 k-mesh for the density of states): 12 to 19 s each on 16 vCPUs (AMD EPYC).", "Of these, the runs added for the analysis of the shells (methods run: r²SCAN) used 3.2 vCPU-minutes.", "Of these, the runs added for the analysis of the Fermi level (methods run: r²SCAN) used 5.1 vCPU-minutes.", "A calculation may also rest on runs that weren't added for it."]}}